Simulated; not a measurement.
{"defect": "a dangling bond on C, backed by three Si (a C adatom over a second-layer C)", "passivant": "P in place of the C", "place": "0.4 Å into the amorphous SiO₂ from interface 1, the Si face, (0001), of 4H-SiC under SiO₂", "stack": "SiO₂ on the polar faces of 4H-SiC", "series": ["one dangling bond's passivants (at H182, a dangling bond on C, backed by three Si (a C adatom over a second-layer C)) in a stack of SiO₂ on the polar faces of 4H-SiC, by the passivant", "P in place of the C on the dangling bonds in a stack of SiO₂ on the polar faces of 4H-SiC"], "model": "The clean cell has 282 atoms and is 11.1 × 11.1 Å in the plane. It repeats 15 Å of 4H-SiC and 11 Å of amorphous SiO₂, with no vacuum. In the plane the 4H-SiC has r²SCAN's lattice constant (a = 3.078 Å). The film is one small, fully bonded network of about 2.2 g/cm³, which stands in for the glass. Interface 1 has 11 Si–O bonds to the film, with one C adatom on three Si. Interface 2 has eight C–Si and three C–O bonds to the film. The cell is one of 48 networks that were annealed by switching bonds under a model of springs, with eight H atoms on chosen sorts of site. The learned potential PET-MAD relaxed the lowest, and r²SCAN chose among eight for a low energy, a clean gap, a small field in the channel and a usual density. The cell was aged until 47 anneals and pushes with PET-MAD proposed nothing that r²SCAN put 0.01 eV lower. r²SCAN then relaxed its atoms and its period. A real interface has many local structures, and this is only one.", "method": "Plane-wave PAW DFT in our DFT code, with waves that fade out about a cutoff of 510 eV and end at 561, the one k-point (¼, ¼, ¼) and 0.01 eV of Gaussian smearing. The meta-GGA r²SCAN and the screened hybrid HSE06 each relaxed all the atoms, at a fixed lattice. The learned potential PET-MAD, which knows no charge, relaxed 11 starts of the bare defect and 16 with the passivant, and proposed their forms. Rough neutral single points, and then the relaxed states' orbitals, suggested which charges could be stable with the Fermi level between about -1.6 and 4.7 eV on HSE06's scale below. No charge past ±4 was tried, nor past ±2 in a cell that differs from the clean one only by an O atom or an added H. r²SCAN relaxed the likeliest forms, and any that were built by rule, with the charge +1, 0 or −1 when bare and +4, +2, +1, 0, −1 or −2 with the passivant. HSE06 relaxed the lowest of them, and further starts. Each charge's lowest state was then solved again with a free spin and a search for lower electronic states. A charge counts only if it stays at the defect, and its periodic images are removed by this study's own solution of Komsa and Pasquarello's model for layered dielectrics. The single points are only of the charges that HSE06 holds. So small a cell can't show a shallow level. A layer's band edges are calculated apart, in the same functional on a k-mesh, and lined up by the potential at its inner atoms. They are the bulk material's, and lack a thin layer's confinement, though a monolayer's are those of the lone sheet. A crystal's have r²SCAN's shift from spin–orbit coupling, which nothing else has, and a glass's lie in the tails of its bands. No energy has vibrations or temperature.", "known_errors": "Against 10 measured activation energies of H₂'s reaction with dangling bonds and of the H's loss, with zero-point terms, HSE06 was 0.35 eV off on average (16% of their size). That missed our marks, but beat predicting no change between like cases. The others' mean misses were: HISS 0.36 eV (17%), r²SCAN 0.39 eV (18%). At the Si and Ge of a channel, its barriers counted from H₂ in the gas were on average 0.33 eV too low (21%), and its energies to free an H atom 0.48 eV too high (18%). Some of the measured barriers count from H₂ dissolved in the oxide, which could move that first error by 0.1 eV (6%) either way. Those are all in Si, SiGe, SiC or SiO₂, and no other material's, passivant's or step's energy was checked. r²SCAN's anharmonic X–H stretches were on average 2.6% from 12 measured ones, some of them on free surfaces. That failed our check, as it did no better between like cases than predicting no change. Against 10 measured levels of dangling bonds at Si and SiC under SiO₂, HSE06 was 0.58 eV off on average (28% of the gap). That failed our check, as it did no better between like cases than predicting no change. On Si its +1/0 levels were on average 0.31 eV too low (28%), and its 0/−1 levels 0.13 eV too high (12%). On SiC those of a C adatom over a second-layer C, which may not be the measured centre, were 2.01 eV too high (62%). On the hollow site, which was tried afterwards, its +1/0 level was 0.43 eV too low (13%), and its 0/−1 level 0.92 eV too high (28%). Against 46 measured levels of main-group defects in bulk crystals, placed in the middle of such stacks' channels, HSE06 gave a value for 43, and was 0.13 eV off on average (7% of the gap). That missed our marks, but beat predicting no change between like cases. Against 24 measured levels of transition metals placed likewise, HSE06 was 0.18 eV off on average (13% of the gap). That passed our check. Against 9 measured levels in insulators, which are less surely assigned, HSE06 gave a value for 7, and was 0.54 eV off on average (8% of the insulator's calculated gap), mostly too low. That missed our marks, but beat predicting no change between like cases. Against 36 measured valence offsets at insulators, HSE06 was 0.73 eV off on average (36% of their size), mostly too low. That missed our marks, but beat predicting no change between like cases. HSE06's isotropic hyperfine couplings were a median of 22% from 9 measured ones. That missed our marks, but beat predicting no change between like cases. This stack's HSE06 barrier for holes from 4H-SiC into amorphous SiO₂, at its (0001) face, is 0.64 eV (23%) under the median of 4 laboratories' measurements, which span 1.1 eV. This stack's HSE06 barrier for electrons from the valence edge of 4H-SiC into amorphous SiO₂, at its (0001) face, is 0.72 eV (12%) under one laboratory's measurement. A 4×4 k-mesh moved r²SCAN's formation energies of seven defects by up to 0.03 eV (about 1%) in a stack on Si that is 12 Å wide, and a Si vacancy's by 0.18 eV (about 5%) in one of 11 Å. The search for forms had one round unless the method says two, and it can miss a lower one, above all in a glass. After one round, a harder search put some charge over 0.1 eV lower in r²SCAN in 18 of 70 random defects, by 0.55 eV on average (19% of those formation energies) and up to 1.3. After two, a third round did so in 8 of 50 others, by 0.47 eV on average (23% of those formation energies) and up to 1.0. A state with fewer than two unpaired electrons had our DFT code's light search for lower electronic states, and its standard one lowered none of 180 such states. In 139 defects, VASP's r²SCAN levels on the same structures differed by 0.02 eV on average (0.8% of the first layer's HSE06 gap). In 73 cases drawn at random, a wider search from another seed found a passivated form over 0.1 eV lower in r²SCAN for 21, by up to 3.44 eV (74% of its binding energy). In 69 cases, VASP's r²SCAN binding energy on the same structures differed by 0.03 eV on average (0.5%).", "notes": ["At a level outside the gap of 4H-SiC, one of the two charges would in time give its carrier to those bands. It stays at the defect here, since this thin cell's gap is wider or its own atoms hold it.", "Bare: The defect may have further levels in its own layer's wider gap, since a charge whose orbital lies in the bands of 4H-SiC can't be kept on it here.", "With the passivant: The defect may have further levels in its own layer's wider gap, since a charge whose orbital lies in the bands of 4H-SiC can't be kept on it here."], "conventions": "Edges, levels and orbitals count from each functional's own valence edge of 4H-SiC, where that layer comes nearest to the bare defect. A built-in field makes that edge vary with depth, which moves any energy that changes the charge. A binding energy is what it takes to remove the passivant, and a reaction energy is negative where passivation gives energy off. A solid element has its r²SCAN structure, a dense k-mesh, and no spin unless it's Cr, Mn, Fe, Co or Ni. An energy at an edge or at mid-gap has the Fermi level there in 4H-SiC, and each defect in its lowest held charge. Atoms keep their numbers in the clean stack, added ones follow those, and z runs across the layers. Each near atom is at its periodic image nearest the defect, so a bond may cross the cell's edge. An IAO charge is an atom's charge in our DFT code's intrinsic atomic orbitals.", "band_edges_eV": {"HSE06": {"4H-SiC": {"valence": 0.0, "conduction": 3.13}, "amorphous SiO₂": {"valence": -2.2, "conduction": 5.27}}, "HISS": {"4H-SiC": {"valence": 0.0, "conduction": 3.67}, "amorphous SiO₂": {"valence": -2.58, "conduction": 5.97}}, "TASK": {"4H-SiC": {"valence": 0.0, "conduction": 2.96}, "amorphous SiO₂": {"valence": -2.04, "conduction": 6.45}}, "r²SCAN": {"4H-SiC": {"valence": 0.0, "conduction": 2.6}, "amorphous SiO₂": {"valence": -1.78, "conduction": 4.58}}, "G₀W₀ from HSE06, in the bulk crystal, on HSE06's scale, with no like correction to the defect's levels": {"known_error": "G₀W₀'s edges aren't shown to be better than the hybrids'. It has no vertex terms or vibrations, its gap of Si is 1.41 eV, or 26% over the 1.12 measured at room temperature, and a start from r²SCAN made seven crystals' gaps 6 to 15% narrower.", "4H-SiC": {"valence": -0.68, "conduction": 3.01}}}, "reaction_energy_at_mid-gap_eV": {"exchanging atoms with black P and graphite": {"HSE06": -2.4, "HISS": -2.4, "r²SCAN": -2.48}}, "effect on the gap of 4H-SiC": {"bare, it has a deep level in the gap; with the passivant, it has a deep level in the gap": ["HSE06", "HISS", "TASK", "r²SCAN"]}, "lowest_held_charges_as_the_Fermi_level_rises_through_that_gap": {"bare": {"HSE06": ["+1", "0"], "HISS": ["+1", "0"], "TASK": ["+1", "0", "−1"], "r²SCAN": ["+1", "0"]}, "passivated": {"HSE06": ["+2", "+1", "0"], "HISS": ["+2", "+1", "0"], "TASK": ["+2", "+1", "0"], "r²SCAN": ["+2", "+1", "0"]}}, "charge_transition_levels_eV": {"bare": {"+1/0": {"HSE06": 2.48, "HISS": 2.84, "TASK": 2.08, "r²SCAN": 2.0}, "0/−1": {"HSE06": 3.26, "HISS": 3.79, "TASK": 2.9, "r²SCAN": 2.85}}, "passivated": {"+2/+1": {"HSE06": 0.59, "HISS": 0.83, "TASK": 0.29, "r²SCAN": 0.2}, "+1/0": {"HSE06": 0.95, "HISS": 1.27, "TASK": 0.6, "r²SCAN": 0.62}, "0/−1": {"HSE06": 3.62, "HISS": 4.05, "TASK": 3.43, "r²SCAN": 3.09}, "−1/−2": {"HSE06": 3.74, "HISS": 4.25, "TASK": 3.7, "r²SCAN": 3.35}}}, "agreement_of_the_functionals": {"all_give_the_reaction_with_the_elements_one_sign": true}, "bare_at_mid-gap_in_HSE06": [{"charge": "+1", "net_spin_moment_mu_B": 0, "atoms": [{"atom": "C181", "bonds_angstrom": {"C160": 1.674, "Si178": 1.901, "Si176": 1.901, "Si175": 1.908}, "bond_angles_degrees": [62.8, 62.9, 63.1, 100.5, 101.0, 101.2], "iao_charge": -0.64, "iao_charge_in_the_clean_stack": -0.78}], "new_bonds_angstrom": {"C160–C181": 1.67}, "largest_move_of_a_host_atom_angstrom": {"within 5 Å": 0.48, "beyond": 0.04}, "included_correction_for_periodic_images_eV": 0.09}], "passivated_in_HSE06": [{"charge": "+2", "net_spin_moment_mu_B": 0, "atoms": [{"atom": "P283", "bonds_angstrom": {"C160": 2.059, "Si178": 2.309, "Si176": 2.329, "Si175": 2.33}, "bond_angles_degrees": [50.2, 50.3, 50.5, 83.4, 83.7, 83.8], "iao_charge": 0.14}], "new_bonds_angstrom": {"C160–P283": 2.06, "Si175–P283": 2.33, "Si176–P283": 2.33, "Si178–P283": 2.31}, "largest_move_of_a_host_atom_angstrom": {"within 5 Å": 0.34, "beyond": 0.09}, "localised_orbitals": [{"eV": 1.33, "spin": "both", "filling": 0.0, "share_on_the_near_atoms": 0.8, "largest_shares": {"P283": 0.29, "C160": 0.13, "Si176": 0.09, "Si175": 0.09}}], "included_correction_for_periodic_images_eV": 0.32}, {"charge": "+1", "net_spin_moment_mu_B": 1, "atoms": [{"atom": "P283", "bonds_angstrom": {"Si178": 2.346, "Si176": 2.369, "Si175": 2.375}, "bond_angles_degrees": [76.1, 76.2, 76.3], "iao_charge": 0.0}], "new_bonds_angstrom": {"Si175–P283": 2.37, "Si176–P283": 2.37, "Si178–P283": 2.35}, "largest_move_of_a_host_atom_angstrom": {"within 5 Å": 0.18, "beyond": 0.05}, "hirshfeld_spins": {"P283": 0.48, "C160": 0.17}, "hyperfine_couplings_MHz": [{"atom": "P283", "isotope": "P-31", "isotropic": 138.4, "principal_values": [-72.5, -72.0, 559.7]}, {"atom": "C160", "isotope": "C-13", "isotropic": 93.9, "principal_values": [71.5, 71.5, 138.7]}, {"atom": "Si145", "isotope": "Si-29", "isotropic": -75.3, "principal_values": [-107.2, -59.4, -59.3]}, {"atom": "Si176", "isotope": "Si-29", "isotropic": 5.7, "principal_values": [-9.0, 12.9, 13.2]}], "localised_orbitals": [{"eV": -0.29, "spin": "up", "filling": 1.0, "share_on_the_near_atoms": 0.72, "largest_shares": {"P283": 0.35, "C160": 0.18, "Si145": 0.06}}, {"eV": 1.47, "spin": "down", "filling": 0.0, "share_on_the_near_atoms": 0.82, "largest_shares": {"P283": 0.4, "C160": 0.16, "Si176": 0.06, "Si175": 0.06}}], "included_correction_for_periodic_images_eV": 0.07}, {"charge": "0", "net_spin_moment_mu_B": 0, "atoms": [{"atom": "P283", "bonds_angstrom": {"Si178": 2.349, "Si176": 2.388, "Si175": 2.39}, "bond_angles_degrees": [70.9, 70.9, 71.3], "iao_charge": -0.22}], "new_bonds_angstrom": {"Si175–P283": 2.39, "Si176–P283": 2.39, "Si178–P283": 2.35}, "largest_move_of_a_host_atom_angstrom": {"within 5 Å": 0.18, "beyond": 0.1}, "localised_orbitals": [{"eV": 0.47, "spin": "both", "filling": 1.0, "share_on_the_near_atoms": 0.79, "largest_shares": {"P283": 0.42, "C160": 0.17}}], "included_correction_for_periodic_images_eV": 0.0, "near_atoms_angstrom": {"P283": [0.0, 0.0, 0.0], "Si178": [1.51, 0.38, -1.76], "Si176": [-1.16, 1.05, -1.8], "Si175": [-0.4, -1.61, -1.72], "C160": [-0.01, -0.09, -2.7], "O244": [-0.1, -0.7, 3.08], "O230": [-3.24, -0.8, -0.01], "O224": [-2.52, 0.86, 2.08], "H191": [1.6, -2.62, 1.49], "O278": [-1.34, -2.65, 1.77], "O277": [0.79, 3.5, -0.13], "Si200": [-0.17, -2.29, 2.83], "Si205": [-3.58, 0.49, 0.92], "C152": [2.93, -0.81, -2.21], "C153": [2.07, 2.11, -2.32], "O247": [0.16, 2.03, 3.16], "C163": [-0.86, 2.86, -2.33]}}, {"charge": "−1", "net_spin_moment_mu_B": 1, "atoms": [{"atom": "P283", "bonds_angstrom": {"Si178": 2.265, "Si175": 2.289}, "bond_angles_degrees": [73.1], "iao_charge": -0.4}, {"atom": "Si176", "bonds_angstrom": {"C160": 1.885, "C163": 1.938, "C158": 1.947}, "bond_angles_degrees": [104.6, 105.1, 106.2], "iao_charge": 0.58, "iao_charge_in_the_clean_stack": 0.99}], "new_bonds_angstrom": {"Si175–P283": 2.29, "Si178–P283": 2.27}, "largest_move_of_a_host_atom_angstrom": {"within 5 Å": 0.25, "beyond": 0.14}, "hirshfeld_spins": {"Si176": 0.36, "P283": 0.28}, "hyperfine_couplings_MHz": [{"atom": "Si176", "isotope": "Si-29", "isotropic": -776.2, "principal_values": [-857.9, -736.1, -734.5]}, {"atom": "P283", "isotope": "P-31", "isotropic": 165.7, "principal_values": [49.5, 58.2, 389.3]}, {"atom": "C163", "isotope": "C-13", "isotropic": 36.2, "principal_values": [32.0, 32.3, 44.2]}, {"atom": "C158", "isotope": "C-13", "isotropic": 34.5, "principal_values": [29.9, 30.1, 43.5]}], "localised_orbitals": [{"eV": 0.7, "spin": "down", "filling": 1.0, "share_on_the_near_atoms": 0.85, "largest_shares": {"P283": 0.43, "Si178": 0.08, "C160": 0.08, "Si175": 0.07}}, {"eV": 1.13, "spin": "up", "filling": 1.0, "share_on_the_near_atoms": 0.82, "largest_shares": {"P283": 0.4, "C160": 0.15, "Si176": 0.07}}, {"eV": 1.5, "spin": "down", "filling": 1.0, "share_on_the_near_atoms": 0.84, "largest_shares": {"P283": 0.42, "Si176": 0.14, "C160": 0.13}}, {"eV": 2.85, "spin": "up", "filling": 1.0, "share_on_the_near_atoms": 0.73, "largest_shares": {"Si176": 0.3, "P283": 0.3, "C158": 0.05, "C163": 0.05}}], "included_correction_for_periodic_images_eV": 0.13}, {"charge": "−2", "net_spin_moment_mu_B": 0, "atoms": [{"atom": "P283", "bonds_angstrom": {"Si178": 2.235, "Si175": 2.249}, "bond_angles_degrees": [75.1], "iao_charge": -0.45}], "new_bonds_angstrom": {"Si175–P283": 2.25, "Si178–P283": 2.23}, "largest_move_of_a_host_atom_angstrom": {"within 5 Å": 0.35, "beyond": 0.14}, "localised_orbitals": [{"eV": 1.46, "spin": "both", "filling": 1.0, "share_on_the_near_atoms": 0.86, "largest_shares": {"P283": 0.44, "C160": 0.1, "Si178": 0.07}}, {"eV": 1.88, "spin": "both", "filling": 1.0, "share_on_the_near_atoms": 0.82, "largest_shares": {"P283": 0.39, "Si176": 0.1, "C160": 0.09}}, {"eV": 3.02, "spin": "both", "filling": 1.0, "share_on_the_near_atoms": 0.66, "largest_shares": {"Si176": 0.39, "P283": 0.14}}], "included_correction_for_periodic_images_eV": 0.47}], "higher_forms_with_the_passivant": {"charge −1": {"r²SCAN": [{"eV_higher": 0.14, "net_spin_moment_mu_B": 1, "new_bonds_angstrom": {"Si176–P283": 2.32, "Si178–P283": 2.28}}]}}, "charges_tried_and_not_held_with_the_passivant": {"r²SCAN": {"+4": "a hole lay in the stack's own filled states, wholly or in part"}}, "run_times": ["r²SCAN relaxation in our DFT code, 8 runs (281 to 282 atoms): 48 to 208 s each on 16 vCPUs (AMD EPYC).", "search of the defect's forms with the learned potential PET-MAD, 2 runs (281 atoms): 236 to 1,468 s each on 16 vCPUs (AMD EPYC, Intel Xeon).", "r²SCAN single point with a search for lower states in our DFT code, 4 runs (281 to 282 atoms): 86 to 115 s each on 16 vCPUs (AMD EPYC).", "r²SCAN rough single points on the proposed forms in our DFT code, 3 runs (281 atoms): 40 to 87 s each on 16 vCPUs (AMD EPYC).", "HSE06 relaxation in our DFT code, 4 runs (281 to 282 atoms): 171 to 343 s each on 16 vCPUs (AMD EPYC).", "HSE06 single point with a search for lower states in our DFT code, 4 runs (281 to 282 atoms): 28 to 35 s each on one H200.", "HISS single point with a search for lower states in our DFT code, 3 runs (281 to 282 atoms): 53 to 64 s each on one H200.", "HISS single point with a search for lower states in our DFT code, 6 runs (281 atoms): 45 to 55 s each on one H100.", "TASK single point with a search for lower states in our DFT code, 4 runs (281 to 282 atoms): 84 to 130 s each on 16 vCPUs (AMD EPYC).", "r²SCAN relaxation in our DFT code, 21 runs (281 atoms): 10 to 23 s each on one H100.", "r²SCAN single point with a search for lower states in our DFT code, 5 runs (281 atoms): 11 to 16 s each on one H100.", "HSE06 relaxation in our DFT code, 5 runs (281 atoms): 14 to 26 s each on one H100.", "HSE06 single point with a search for lower states in our DFT code, 5 runs (281 atoms): 31 to 36 s each on one H100.", "TASK single point with a search for lower states in our DFT code, 5 runs (281 atoms): 12 to 17 s each on one H100."]}